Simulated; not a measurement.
{"formula": "InBO3", "space_group": "R-3c", "property": "electric field gradients and quadrupole couplings", "method": {"name": "r²SCAN", "program": "dft", "known_error": "In our tests on 74 crystals, 83 quadrupole couplings of various elements lay typically 10% from the measured ones, and within 25% four times in five, though small ones can be far off."}, "notes": ["The gradients are for atoms at rest. Vzz is the tensor's principal value of largest size. A coupling is the size of eQVzz/h, for the isotope's tabulated quadrupole moment Q (Stone, IAEA, INDC(NDS)-0833, 2021).", "Spin–orbit coupling is left out, which can move the gradients at and beside In. In our tests it moved some heavy elements' by next to nothing, and Bi's in Bi₂Se₃ by over half.", "The remaining notes are on the crystal's structure and ground state.", "The gap in r²SCAN is typically 20 to 30% too narrow, by our tests."], "values": {"sites": {"In": {"Vzz_1e21_V_per_m2": -3.21, "asymmetry": 0.0, "Vzz_axis": "along c", "isotope": "115In", "quadrupole_coupling_size_MHz": 59.9, "highest_NQR_line_MHz": 9.98}, "B": {"Vzz_1e21_V_per_m2": 2.76, "asymmetry": 0.0, "isotope": "11B", "quadrupole_coupling_size_MHz": 2.71, "highest_NQR_line_MHz": 1.36}, "O": {"Vzz_1e21_V_per_m2": -8.3, "asymmetry": 0.26, "isotope": "17O", "quadrupole_coupling_size_MHz": 5.14, "highest_NQR_line_MHz": 1.52}}}, "structure": {"cell": {"a": 4.841, "c": 15.513}, "sites": [["In", "6b", 0, 0, 0], ["B", "6a", 0, 0, 0.25], ["O", "18e", 0.2844, 0, 0.25]], "relaxed_in": "r²SCAN", "starting_structure": "a measured one from the Crystallography Open Database"}, "ground_state": {"method": "r²SCAN", "program": "dft", "energy_above_hull_meV_per_atom": 0, "magnetic_order": "none"}, "notes_on_the_results": {"notes": ["By Löwdin's projections, In's p orbital along the axis of Vzz holds 0.38 electrons, and the two across it 0.34 each on average. These counts move charge from anions to cations, so they compare only between sites with like neighbours, and to about 0.03 electron. So small an imbalance says little about the gradient."]}, "run_times": {"this_property": ["r²SCAN single point with electric field gradients (10 atoms, 432 k-points): 3 s on 4 vCPUs (AMD EPYC).", "r²SCAN single point (10 atoms, 432 k-points): 4 s on 4 vCPUs (AMD EPYC).", "Together these used 28 vCPU-seconds."]}}